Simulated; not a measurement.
{"formula": "CaY2Ga6", "space_group": "P6/mmm", "property": "electric field gradients and quadrupole couplings", "method": {"name": "r²SCAN", "program": "dft", "known_error": "In our tests on 74 crystals, 83 quadrupole couplings of various elements lay typically 10% from the measured ones, and within 25% four times in five, though small ones can be far off."}, "notes": ["The gradients are for atoms at rest. Vzz is the tensor's principal value of largest size. A coupling is the size of eQVzz/h, for the isotope's tabulated quadrupole moment Q (Stone, IAEA, INDC(NDS)-0833, 2021)."], "caution": "Some of these results are doubtful; see the notes after them.", "structure": {"cell": {"a": 7.262, "c": 4.217}, "sites": [["Ca", "1a", 0, 0, 0], ["Y", "2c", "1/3", "2/3", 0], ["Ga", "6k", 0.3348, 0, 0.5]], "relaxed_in": "r²SCAN", "starting_structure": "a calculated one from the Alexandria database"}, "values": {"sites": {"Ca": {"Vzz_1e21_V_per_m2": 0.43, "asymmetry": 0.0, "isotope": "43Ca", "quadrupole_coupling_size_MHz": 0.427, "highest_NQR_line_MHz": 0.091}, "Y": {"Vzz_1e21_V_per_m2": 1.43, "asymmetry": 0.0}, "Ga": {"Vzz_1e21_V_per_m2": 1.78, "asymmetry": 0.14, "Vzz_axis": "along c", "isotope": "69Ga", "quadrupole_coupling_size_MHz": 7.34, "highest_NQR_line_MHz": 3.68}}}, "ground_state": {"method": "r²SCAN", "program": "dft", "energy_above_hull_meV_per_atom": 16, "magnetic_order": "none"}, "notes_on_the_results": {"notes": ["By Löwdin's projections, Ga's p orbital along the axis of Vzz holds 0.88 electrons, and the two across it 0.79 each on average. These counts move charge from anions to cations, so they compare only between sites with like neighbours, and to about 0.03 electron. In our tests an imbalance of under 0.2 electron followed the gradient poorly.", "At Ca and Y, a coarser mesh of k-points may change the gradient by up to a quarter, or by 0.04 × 10²¹ V/m² where it is small."]}, "run_times": {"this_property": ["r²SCAN single point with electric field gradients (9 atoms, 2,736 k-points): 12 s on 16 vCPUs (AMD EPYC).", "r²SCAN single point with electric field gradients (9 atoms, 1,215 k-points): 24 s on 4 vCPUs (AMD EPYC).", "r²SCAN single point (9 atoms, 588 k-points): 19 s on 4 vCPUs (AMD EPYC).", "Together these used 6.1 vCPU-minutes."]}}